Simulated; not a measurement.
{"formula": "CdBeO2", "space_group": "I-42d", "property": "band gap", "method": {"name": "HSE06, without phonons or spin–orbit coupling, but for the values that name the coupling", "program": "dft", "known_error": "In our tests on 31 oxides and halides of Zn, Cd, Ga, In, Ge, Sn or Sb, HSE06's gap was nearly always narrower than the measured one, by 0.55 eV on average."}, "notes": ["HSE06's band edges were sought on its k-mesh, at points where the ground state's bands lie at or near their edges, and where its own levels pointed to a narrower gap. So a place that symmetry doesn't fix is usually taken from those bands, and is only rough.", "Coordinates of k are in the reciprocal axes of the conventional cell."], "values": {"band_gap_eV": 2.91, "gap_type": "indirect", "valence_top_at": "near k = (0.62, 0, 0)", "conduction_bottom_at": "Γ", "least_direct_gap_eV": 3.0, "least_direct_gap_at": "Γ", "band_gap_with_spin_orbit_eV": 2.91}, "structure": {"cell": {"a": 4.648, "c": 7.667}, "sites": [["Cd", "4a", 0, 0, 0], ["Be", "4b", 0, 0, 0.5], ["O", "8d", 0.3496, 0.25, 0.125]], "relaxed_in": "r²SCAN", "starting_structure": "a calculated one from the Alexandria database"}, "ground_state": {"method": "r²SCAN", "program": "dft", "energy_above_hull_meV_per_atom": 108, "band_gap_eV": 1.93, "magnetic_order": "none"}, "notes_on_the_results": {"notes": ["Spin–orbit coupling doesn't change the gap in r²SCAN on this structure, and so is taken not to change HSE06's."]}, "run_times": {"this_property": ["HSE06 single point with band energies (8 atoms, 5×5×5 k-mesh, bands at 5 k-points): 46 s on 16 vCPUs (AMD EPYC).", "r²SCAN+SOC single point with band energies (8 atoms, 5×5×5 k-mesh, with a search for the band edges over many further k-points): 9 s on 16 vCPUs (AMD EPYC).", "Together these used 15 vCPU-minutes.", "Of these, the runs added for a study of the band edges with spin–orbit coupling (methods run: r²SCAN+SOC) used 2.4 vCPU-minutes.", "A calculation may also rest on runs that weren't added for it."]}}